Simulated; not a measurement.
{"formula": "CdIrAsO6", "space_group": "P-31c", "property": "band gap", "method": {"name": "HSE06, without phonons or spin–orbit coupling", "program": "dft", "known_error": "In our one test on a magnet of a 4d or 5d metal HSE06's gap was about 2 eV wider than the measured one, and in 44 magnetic insulators of 3d metals it missed by 0.7 eV on average."}, "notes": ["HSE06's band edges were sought on its k-mesh, at points where the ground state's bands lie at or near their edges, and where its own levels pointed to a narrower gap. So a place that symmetry doesn't fix is usually taken from those bands, and is only rough.", "HSE06 with spin–orbit coupling isn't set up here for magnets.", "Spin–orbit coupling, which is left out, may change this gap.", "An atomic sphere holds only a third to three quarters of a 4d or 5d ion's spin.", "Coordinates of k are in the reciprocal axes of the conventional cell.", "The remaining notes are on the crystal's structure and ground state.", "Without a U, r²SCAN can turn an insulating oxide or halide with moments into a metal.", "The magnetic orders were compared without spin–orbit coupling, which is strong on Ir, and can change which is lowest.", "r²SCAN can give a metal moments that are too large, or that the real one lacks, and can choose the wrong order."], "caution": "Some of these results are doubtful; see the notes after them.", "values": {"band_gap_eV": 1.0, "gap_type": "indirect", "valence_top_at": "near k = (0.67, −0.33, 0.33)", "conduction_bottom_at": "L", "least_direct_gap_eV": 1.17, "least_direct_gap_at": "near k = (0.62, −0.24, 0.44)", "band_gap_with_spin_orbit_eV": null, "sizes_of_the_largest_moments_within_atomic_spheres_μB": {"Ir": 0.88, "O": 0.1}}, "structure": {"cell": {"a": 5.047, "c": 9.566}, "sites": [["Cd", "2b", 0, 0, 0], ["Ir", "2c", "1/3", "2/3", 0.25], ["As", "2d", "2/3", "1/3", 0.25], ["O", "12i", 0.0162, 0.3764, 0.6429]], "relaxed_in": "r²SCAN", "starting_structure": "a calculated one from the Alexandria database"}, "ground_state": {"method": "r²SCAN", "program": "dft", "energy_above_hull_meV_per_atom": 49, "band_gap_eV": 0.0, "band_gap_with_spin_orbit_eV": 0.0, "magnetic_order": "antiferromagnetic"}, "notes_on_the_results": {"notes": ["HSE06 can hold up moments and open a false gap in a compound of a 4d or 5d metal that is really a metal, as many ruthenates and molybdates are.", "The structure was relaxed as a metal's, since r²SCAN leaves it no gap.", "The remaining notes are on the crystal's structure and ground state.", "The Ir ions lie on a symmetry axis and, by a rough count from the net moment, may have their d level partly filled. Uniform strains that split it led to no clearly lower state, but no run started from a Jahn–Teller distortion that alternates from ion to ion. So r²SCAN could have missed a gap that needs such a distortion, or an order of the orbitals or charges.", "Spin–orbit coupling takes the ground state's density of states at the Fermi level from 0.17 to 0.24 per eV per atom.", "By the formula's charges, its Ir has four 5d electrons, and in an octahedron spin–orbit coupling usually leaves such an ion with no moment (J = 0). So the real crystal may well have no moments on Ir, and no order of them. In our tests K₂OsBr₆ and Ba₂YIrO₆ kept their moments even with the coupling, though both are really non-magnetic (Warzanowski et al., doi:10.1103/PhysRevB.108.125120, 2023; and Hammerath et al., arXiv:1707.06027, 2017)."]}, "run_times": {"this_property": ["HSE06 single point with band energies, 3 runs (18 atoms, 75 k-points, spin-polarised): from 59 s (bands at 5 k-points) to 3.2 min (bands at 7 k-points) on 16 vCPUs, summing to 6.2 min.", "PBEsol+U single point, 6 runs (18 atoms, 18 k-points, spin-polarised): 12 to 20 s each on 4 vCPUs (Intel Xeon), summing to 1.7 min.", "PBEsol+U search for the lowest filling of the orbitals (18 atoms, 18 k-points, spin-polarised, light settings): 92 s on 4 vCPUs (Intel Xeon).", "Together these used 1.9 vCPU-hours."]}}